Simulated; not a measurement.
{"formula": "La3AtO7", "space_group": "Cmcm", "property": "spin–orbit splittings at the band edges", "method": {"name": "r²SCAN with spin–orbit coupling", "program": "dft", "known_error": "In our tests on 11 semiconductors with no atom heavier than tellurium, r²SCAN's split-off energies were typically 5% under the measured ones (in Carrier and Wei, arXiv:cond-mat/0403409), while its gaps are usually too narrow, and its spin splittings have had only one test against measurement (Sakano et al., arXiv:1205.3005)."}, "notes": ["The bands, and so the gap, were made self-consistent with spin–orbit coupling, with no atom moved.", "The crystal has an inversion, which with time reversal keeps every level twofold, so no band's spins are split.", "Coordinates of k are in the reciprocal axes of the conventional cell.", "The remaining notes are on the crystal's structure and ground state.", "Nearly all the compounds of At from which the hull is built are copies of like elements' compounds, so a missing competing phase is likelier than usual.", "Spin–orbit coupling, left out unless a result names it, is strong in At. In our r²SCAN tests it raised four astatides' formation energies by 0.2 eV per At atom, lowered KAtF₄'s by as much, and narrowed the astatides' gaps by up to 0.9 eV.", "The gap in r²SCAN is typically 20 to 30% too narrow, by our tests.", "With spin–orbit coupling a gap in r²SCAN is usually too narrow, so it needn't be nearer the real one than the gap without."], "values": {"r²SCAN_gap_without_the_coupling_eV": 2.31, "r²SCAN_gap_with_the_coupling_eV": 1.53, "valence_top_at": "zone-boundary point k = (0, 1, 0)", "conduction_bottom_at": "zone-boundary point k = (0.5, 0.5, 0)", "valence_spin_splitting_meV": 0, "valence_spin_splitting_coefficient_α_eV_Å": 0, "conduction_spin_splitting_meV": 0, "conduction_spin_splitting_coefficient_α_eV_Å": 0}, "structure": {"cell": {"a": 7.916, "b": 11.289, "c": 8.038}, "sites": [["La", "4a", 0, 0, 0], ["La", "8g", 0.2363, 0.2627, 0.25], ["At", "4b", 0, 0.5, 0], ["O", "4c", 0, 0.1355, 0.25], ["O", "4c", 0, 0.4276, 0.25], ["O", "4c", 0, 0.8711, 0.25], ["O", "16h", 0.2034, 0.3757, 0.528]], "relaxed_in": "r²SCAN", "starting_structure": "a guess, made by putting other elements into another crystal's structure, with its cell estimated from like compounds, by learned potentials and a fit to DFT's volumes"}, "ground_state": {"method": "r²SCAN", "program": "dft", "energy_above_hull_meV_per_atom": 0, "magnetic_order": "none"}, "notes_on_the_results": {"notes": ["Without the coupling, neither edge is a threefold level that lies clear of the other bands, so no split-off energy is given."]}, "run_times": {"this_property": ["r²SCAN+SOC single point with band energies (22 atoms, 36 k-points, with a search for the band edges over many further k-points): 12 min on 16 vCPUs (Intel Xeon)."]}}